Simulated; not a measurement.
{"formula": "TiCoPt", "space_group": "Cmcm", "property": "magnetic ground state among collinear orders", "method": {"name": "r²SCAN", "program": "dft", "known_error": "On metals of V to Ni other than oxides and halides in our tests, it told rightly whether a magnet has a net moment or is an antiferromagnet in 82 of 96, made strong magnets' net moments 14% too large on average, and gave moments to 13 of 22 that have no magnetic order. Its competing phases and elements may have used any of our builds. Put on one zero, their energies agreed within 0.13 meV per atom in nine of ten, but about one magnetic run in fifty ended in another state."}, "notes": ["The moments are spins alone, and a site's is that within a sphere whose radius is about 0.4 of its atom's shortest bond.", "The values with spin–orbit coupling rest on a further run, with no atom moved and the spins started along c. All the others leave it out.", "r²SCAN puts the magnetic metals Cr, Fe and Co too low in energy beside many of their compounds, so one that has been made can seem unstable, most of all where that element is among its competing phases.", "Plain r²SCAN's moments in the antiferromagnetic metals that we tested were about right where the measured ones are large, but 1 to 2 μB too high where those are about 2 μB or less. Plain r²SCAN also gives moments, small or large, to many metals that have no magnetic order."], "caution": "Some of these results are doubtful; see the notes after them.", "values": {"magnetic_order": "antiferromagnetic", "kind_of_order_is_decided_in_this_method": true, "net_moment_μB_per_formula_unit": 0.0, "site_moments_μB": {"Ti": [0.36, -0.36], "Co": [1.4, -1.4], "Pt": [0.07, -0.07]}, "with_spin_orbit": {"sizes_of_spin_moments_μB": {"Ti": 0.35, "Co": 1.38}}, "without_it_on_the_same_k_points": {"sizes_of_spin_moments_μB": {"Ti": 0.35, "Co": 1.38}}, "list_of_orders": [{"order": "the ground state's order (spins opposed in none of the Co–Co pairs at 2.68 Å and all at 6.02 Å)", "energy_meV_per_magnetic_atom": -4.3}, {"order": "parallel spins", "energy_meV_per_magnetic_atom": 0}, {"order": "spins opposed in 1/4 of the Co–Co pairs at 2.68 Å and 3/4 at 6.02 Å", "energy_meV_per_magnetic_atom": 3.8}, {"order": "spins opposed in half of the Co–Co pairs at 2.68 Å and half at 6.02 Å", "energy_meV_per_magnetic_atom": 24}, {"order": "spins opposed in all of the Co–Co pairs at 2.68 Å and 2/3 at 6.02 Å", "energy_meV_per_magnetic_atom": 43}]}, "structure": {"cell": {"a": 3.725, "b": 11.405, "c": 3.883}, "sites": [["Ti", "4c", 0, 0.1049, 0.25], ["Co", "4c", 0, 0.7485, 0.25], ["Pt", "4c", 0, 0.4129, 0.25]], "relaxed_in": "r²SCAN", "starting_structure": "a calculated one from the Alexandria database"}, "ground_state": {"method": "r²SCAN", "program": "dft", "energy_above_hull_meV_per_atom": 59}, "notes_on_the_results": {"notes": ["By their coarse meshes of k-points, the list's energies can be several meV off.", "Spins are parallel out to 5.91 Å, and opposed in all of the Co–Co pairs at 6.00 Å and in all at 6.06 Å. The spins form alternating (010) layers, 5.7 Å apart.", "This is the lowest state found from 12 collinear starts. The list's distances and energies, per Co, are from rougher runs with fewer k-points, on the structure relaxed from parallel spins. With the two compared states relaxed and with the full k-points, this state lies 5.2 meV per Co below parallel spins. The list leaves out further states, from +26 up."]}}